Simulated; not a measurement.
{"formula": "La5Sn3C", "space_group": "P6_3/mcm", "property": "Mössbauer parameters", "of": {"nucleus": "119Sn"}, "method": {"name": "r²SCAN", "program": "dft", "known_error": "In our tests its isomer shifts missed 27 measured ones by 0.12 mm/s on average, and its splittings were typically a quarter off, and too large for tin(II)."}, "notes": ["The parameters are for atoms at rest. Velocities are for the γ ray of 23.87 keV. The splitting has the sign of eQVzz, for the excited level's tabulated quadrupole moment Q of −132 mb (Stone, IAEA, INDC(NDS)-0833, 2021).", "The hyperfine field rests on the calculated magnetic order, leaves out its orbital and dipolar parts, and isn't given as a value. At Sb in Pd₂MnSb it was 15% too large (Phys. Rev. C 13, OSTI 7362589).", "The isomer shift is against CaSnO₃ or SnO₂, from the density at the nucleus by a straight line that is fitted to the measured shifts of 27 sites. How well it ranks similar crystals hasn't been tested.", "Spin–orbit coupling is left out, which can move the gradients at and beside Sn. In our tests it moved some heavy elements' by next to nothing, and Bi's in Bi₂Se₃ by over half.", "The gradients are those of the magnetic state, whose order, uneven filling of the orbitals or slight distortion can give a site a gradient or an asymmetry that the structure's symmetry forbids."], "caution": "The crystal's structure or ground state is in some doubt; see the notes after the results.", "values": {"sites": {"Sn": {"isomer_shift_mm_per_s": 1.97, "quadrupole_splitting_mm_per_s": -1.39, "Vzz_1e21_V_per_m2": 16.4, "asymmetry": 0.41, "Vzz_axis": "along c", "contact_hyperfine_field_T": null}}}, "structure": {"cell": {"a": 9.503, "c": 7.036}, "sites": [["La", "4d", "1/3", "2/3", 0], ["La", "6g", 0.2126, 0, 0.25], ["Sn", "6g", 0.5858, 0, 0.25], ["C", "2b", 0, 0, 0]], "relaxed_in": "r²SCAN", "starting_structure": "a calculated one from the Materials Project"}, "ground_state": {"method": "r²SCAN", "program": "dft", "energy_above_hull_meV_per_atom": 47, "magnetic_order": "ferromagnetic"}, "notes_on_the_results": {"notes": ["At Sn the calculation gives a contact hyperfine field of −1.5 T, counted as positive along the crystal's net spin moment.", "By Löwdin's projections, Sn's valence shell holds 1.43 s and 3.14 p electrons, of which the p orbital along the axis of Vzz holds 0.95 electrons, and the two across it 1.10 each on average. These counts move charge from anions to cations, so they compare only between sites with like neighbours, and to about 0.03 electron. In our tests an imbalance of under 0.2 electron followed the gradient poorly. In a few test crystals an s electron was worth about +3.6 mm/s of shift, and a p electron −0.4.", "The remaining notes are on the crystal's structure and ground state.", "DFT often gives a metal weak moments that the real one lacks, so this one's may not be real."]}, "run_times": {"this_property": ["r²SCAN single point with electric field gradients, 2 runs (18 atoms, spin-polarised): 41 s (189 k-points) and 54 s (441 k-points) on 16 vCPUs (AMD EPYC).", "r²SCAN single point (18 atoms, 189 k-points, spin-polarised): 38 s on 16 vCPUs (AMD EPYC).", "Together these used 35 vCPU-minutes."]}}